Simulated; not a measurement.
{"formula": "CaRu2SiP", "space_group": "I4mm", "property": "electric field gradients and quadrupole couplings", "method": {"name": "r²SCAN", "program": "dft", "known_error": "In our tests on 74 crystals, 83 quadrupole couplings of various elements lay typically 10% from the measured ones, and within 25% four times in five, though small ones can be far off."}, "notes": ["The gradients are for atoms at rest. Vzz is the tensor's principal value of largest size. A coupling is the size of eQVzz/h, for the isotope's tabulated quadrupole moment Q (Stone, IAEA, INDC(NDS)-0833, 2021)."], "caution": "Some of these results are doubtful; see the notes after them.", "values": {"sites": {"Ca": {"Vzz_1e21_V_per_m2": -3.01, "asymmetry": 0.0, "Vzz_axis": "along c", "isotope": "43Ca", "quadrupole_coupling_size_MHz": 2.97, "highest_NQR_line_MHz": 0.636}, "Ru": {"Vzz_1e21_V_per_m2": 5.27, "asymmetry": 0.25, "isotope": "101Ru", "quadrupole_coupling_size_MHz": 58.7, "highest_NQR_line_MHz": 17.4}, "Si": {"Vzz_1e21_V_per_m2": 3.55, "asymmetry": 0.0}, "P": {"Vzz_1e21_V_per_m2": 3.09, "asymmetry": 0.0}}}, "structure": {"cell": {"a": 4.112, "c": 9.658}, "sites": [["Ca", "2a", 0, 0, 0], ["Ru", "4b", 0, 0.5, 0.2466], ["Si", "2a", 0, 0, 0.3674], ["P", "2a", 0, 0, 0.6344]], "relaxed_in": "r²SCAN", "starting_structure": "a calculated one from the Open Quantum Materials Database"}, "ground_state": {"method": "r²SCAN", "program": "dft", "energy_above_hull_meV_per_atom": 0, "magnetic_order": "none"}, "notes_on_the_results": {"notes": ["At Ru, Si and P, a coarser mesh of k-points may change the gradient by up to a quarter, or by 0.04 × 10²¹ V/m² where it is small."]}, "run_times": {"this_property": ["r²SCAN single point with electric field gradients, 2 runs (5 atoms): 23 s (2,304 k-points) and 27 s (4,800 k-points) on 4 vCPUs (AMD EPYC)."]}}